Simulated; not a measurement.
{"formula": "BaPt3", "space_group": "R-3m", "property": "relaxed structure and formation energy", "method": {"name": "r²SCAN", "program": "our DFT code", "known_error": "On alloys and other crystals with few anions or none in our tests, it missed measured formation enthalpies by 0.05 eV per atom and volumes by 1.5% on average. Its competing phases and elements may have used one too. Put on one zero, their energies agreed within 0.13 meV per atom in nine of ten, but about one magnetic run in fifty ended in another state."}, "notes": ["A learned potential took the relaxation's first steps, and DFT finished it. No distortion of lower symmetry was looked for, except any that an order of spins or orbitals brings, so the crystal may be unstable against one.", "The values with spin–orbit coupling rest on a further run, with no atom moved. All the others leave it out. In our tests on six compounds, our DFT code and VASP differed by 0.01 eV per atom on average in the coupling's effect on the formation energy.", "The hull is built from a list of measured and predicted phases of these elements, in the same method. Most of those were relaxed by a learned potential and then loosely by DFT, which in a few left the potential's cell as it was.", "In our tests the cohesive energies of 22 transition metals missed by 0.4 eV per atom on average, and a compound carries its elements' errors in proportion.", "The states at the Fermi level are averaged over about 0.1 eV.", "A label such as Pt1 counts that element's sites, in the structure's order.", "The formation energy is relative to bcc Ba and fcc Pt.", "Our list of phases has no other structure of this formula, so none was compared."], "values": {"formation_energy_eV_per_atom": -0.715, "energy_above_hull_meV_per_atom": 0, "cohesive_energy_eV_per_atom": 5.48, "band_gap_eV": 0.0, "states_at_fermi_level_per_eV_per_atom": 0.53, "unenhanced_sommerfeld_coefficient_mJ_per_K2_per_mol_of_atoms": 1.24, "density_g_per_cm3": 12.18, "volume_Å3_per_atom": 24.63, "magnetic_order": "none", "formation_energy_with_spin_orbit_eV_per_atom": -0.685, "band_gap_with_spin_orbit_eV": 0.0, "states_at_fermi_level_with_spin_orbit_per_eV_per_atom": 0.51, "dimensions_of_bonding": 3, "is_polar": false, "nearest_neighbours_Å": {"Pt–Pt": 2.65, "Ba–Pt": 2.97}, "neighbours": {"Ba": "14 Pt (2 at 2.97, 6 at 3.61 and 6 at 3.79 Å, the nearest two 180° apart)", "Pt1": "6 Pt at 2.65 Å and 6 Ba at 3.79 Å [distorted icosahedron]", "Pt2": "6 Pt (3 at 2.65 and 3 at 2.69 Å) and 4 Ba (1 at 2.97 and 3 at 3.61 Å)"}, "lowest_mixture_of_other_formulas": [{"formula": "BaPt2", "space_group": "Fd-3m", "share_of_atoms": 0.5, "formation_energy_eV_per_atom": -0.863, "structure_is_from": "the Materials Project"}, {"formula": "BaPt5", "space_group": "P6/mmm", "share_of_atoms": 0.5, "formation_energy_eV_per_atom": -0.566, "structure_is_from": "the Materials Project"}], "energy_above_that_mixture_meV_per_atom": 0}, "structure": {"cell": {"a": 4.576, "c": 16.3}, "sites": [["Ba", "3a", 0, 0, 0], ["Pt", "3b", 0, 0, 0.5], ["Pt", "6c", 0, 0, 0.182]], "relaxed_in": "r²SCAN", "before_relaxation": {"source": "a calculated one from the Alexandria database", "space_group": "R-3m", "cell": {"a": 4.609, "c": 16.516}, "sites": [["Ba", "3a", 0, 0, 0], ["Pt", "3b", 0, 0, 0.5], ["Pt", "6c", 0, 0, 0.1833]]}}, "notes_on_the_results": {"notes": ["The relaxed crystal is itself among the listed phases, one from Alexandria.", "No lower state came from starting with parallel spins."]}, "run_times": {"relaxation_and_ground_state": ["The learned potential PET-MAD, first guess at the structure, which DFT may not use (4 atoms): 11 s on 4 vCPUs (AMD EPYC).", "Our DFT code, r²SCAN single point, 4 runs (4 atoms): from 7 s (108 k-points, spin-polarised) to 14 s (320 k-points, spin-polarised, light settings) on 4 vCPUs (AMD EPYC), summing to 35 s.", "Our DFT code, r²SCAN relaxation (4 atoms, 448 k-points, 6 steps): 14 s on 4 vCPUs (AMD EPYC).", "Our DFT code, r²SCAN relaxation (4 atoms, 2,560 k-points, 5 steps): 21 s on 16 vCPUs (AMD EPYC).", "Our DFT code, r²SCAN single point with band energies (4 atoms, 675 k-points, bands at 208 k-points): 17 s on 4 vCPUs (AMD EPYC).", "Our DFT code, r²SCAN single point with density of states (4 atoms, 1,600 k-points): 16 s on 4 vCPUs (AMD EPYC).", "Our DFT code, r²SCAN+SOC single point with density of states (4 atoms, 1,600 k-points): 22 s on 16 vCPUs (AMD EPYC).", "Together these used 18 vCPU-minutes."]}}